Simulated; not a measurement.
{"formula": "Pt2Te3", "space_group": "R-3m", "property": "shifts of the vibrations at Γ with pressure", "method": {"name": "harmonic modes at Γ, from force constants by displacements in r²SCAN+rVV10, in cells with 2% less and more volume, with the shape and atoms relaxed", "program": "The DFT code, with our own scripts for the modes and their slopes", "known_error": "In our only test on a metal, Sb, the slope was nearly twice the measured one, while in 14 insulators without moments, half of 62 measured slopes, all under 10 cm⁻¹ per GPa, were met within 0.4."}, "notes": ["A Grüneisen parameter is −d ln ν/d ln V, and a slope is that times the frequency over the bulk modulus, both at zero pressure and 0 K.", "Under 50 cm⁻¹ neither a Grüneisen parameter nor a slope counts as a value, since a small error in the forces can change them much.", "In our tests, two codes' Grüneisen parameters differed by up to 0.15 for lines above 170 cm⁻¹, and mostly by up to 0.4 for those from 90 to 150, and none under 90 was compared. For a line near 90 cm⁻¹ that pressure softens fast, they were −5.9 and −4.4.", "In our tests on 20 non-magnetic metals in r²SCAN, 1.5 times the k-points along each axis changed the highest line's Grüneisen parameter by 3% or less in 18, and by 10 and 14% in the other two.", "The k-points can move a metal's low modes far: in our tests a denser mesh raised one by half in one metal, and made a large imaginary one real in another.", "The values leave out spin–orbit coupling."], "caution": "Some of these results are doubtful; see the notes after them.", "values": {"highest_mode_slope_cm-1_per_GPa": 2.3, "highest_mode_gruneisen_parameter": 0.67, "least_gruneisen_parameter_of_modes_from_50_cm-1": 0.1, "modes": [{"frequency_cm-1": 27, "symmetry": "Eu", "allowed_in": "infrared", "gruneisen_parameter": null, "slope_cm-1_per_GPa": null, "kinetic_energy_and_motion": "Pt 54%, Te 46%"}, {"frequency_cm-1": 30, "symmetry": "Eg", "allowed_in": "Raman", "gruneisen_parameter": null, "slope_cm-1_per_GPa": null, "kinetic_energy_and_motion": "Te 54%, Pt 46%"}, {"frequency_cm-1": 36, "symmetry": "A2u", "allowed_in": "infrared", "gruneisen_parameter": null, "slope_cm-1_per_GPa": null, "kinetic_energy_and_motion": "Pt 55%, Te 45%"}, {"frequency_cm-1": 39, "symmetry": "A1g", "allowed_in": "Raman", "gruneisen_parameter": null, "slope_cm-1_per_GPa": null, "kinetic_energy_and_motion": "Te 54%, Pt 46%"}, {"frequency_cm-1": 89, "symmetry": "Eg", "allowed_in": "Raman", "gruneisen_parameter": 1.0, "slope_cm-1_per_GPa": 1.8, "kinetic_energy_and_motion": "Te 64%, Pt 36%"}, {"frequency_cm-1": 116, "symmetry": "A1g", "allowed_in": "Raman", "gruneisen_parameter": 1.1, "slope_cm-1_per_GPa": 2.5, "kinetic_energy_and_motion": "Te 55%, Pt 45%"}, {"frequency_cm-1": 118, "symmetry": "Eg", "allowed_in": "Raman", "gruneisen_parameter": 0.1, "slope_cm-1_per_GPa": 0.2, "kinetic_energy_and_motion": "Te 99%"}, {"frequency_cm-1": 122, "symmetry": "Eu", "allowed_in": "infrared", "gruneisen_parameter": 0.2, "slope_cm-1_per_GPa": 0.5, "kinetic_energy_and_motion": "Te 99%"}, {"frequency_cm-1": 145, "symmetry": "A2u", "allowed_in": "infrared", "gruneisen_parameter": 0.5, "slope_cm-1_per_GPa": 1.5, "kinetic_energy_and_motion": "Te 62%, Pt 38%"}, {"frequency_cm-1": 154, "symmetry": "Eu", "allowed_in": "infrared", "gruneisen_parameter": 0.5, "slope_cm-1_per_GPa": 1.5, "kinetic_energy_and_motion": "Te 61%, Pt 39%; stretches Pt–Te"}, {"frequency_cm-1": 154, "symmetry": "A2u", "allowed_in": "infrared", "gruneisen_parameter": 0.5, "slope_cm-1_per_GPa": 1.4, "kinetic_energy_and_motion": "Te 100%"}, {"frequency_cm-1": 157, "symmetry": "A1g", "allowed_in": "Raman", "gruneisen_parameter": 0.8, "slope_cm-1_per_GPa": 2.4, "kinetic_energy_and_motion": "Te 100%"}, {"frequency_cm-1": 166, "symmetry": "A1g", "allowed_in": "Raman", "gruneisen_parameter": 0.4, "slope_cm-1_per_GPa": 1.3, "kinetic_energy_and_motion": "Pt 55%, Te 45%"}, {"frequency_cm-1": 170, "symmetry": "A2u", "allowed_in": "infrared", "gruneisen_parameter": 0.25, "slope_cm-1_per_GPa": 0.8, "kinetic_energy_and_motion": "Pt 56%, Te 44%; stretches Pt–Te"}, {"frequency_cm-1": 174, "symmetry": "A1g", "allowed_in": "Raman", "gruneisen_parameter": 0.37, "slope_cm-1_per_GPa": 1.2, "kinetic_energy_and_motion": "Pt 54%, Te 46%; stretches Pt–Te"}, {"frequency_cm-1": 175, "symmetry": "Eu", "allowed_in": "infrared", "gruneisen_parameter": 0.58, "slope_cm-1_per_GPa": 2.0, "kinetic_energy_and_motion": "Pt 56%, Te 44%; stretches Pt–Te"}, {"frequency_cm-1": 178, "symmetry": "Eg", "allowed_in": "Raman", "gruneisen_parameter": 0.72, "slope_cm-1_per_GPa": 2.5, "kinetic_energy_and_motion": "Pt 59%, Te 41%; stretches Pt–Te"}, {"frequency_cm-1": 178, "symmetry": "Eg", "allowed_in": "Raman", "gruneisen_parameter": 0.67, "slope_cm-1_per_GPa": 2.3, "kinetic_energy_and_motion": "Pt 58%, Te 42%; stretches Pt–Te"}], "bulk_modulus_GPa": 52, "percent_change_of_axes_for_1_percent_of_volume": {"a": 0.1, "c": 0.8}}, "structure": {"cell": {"a": 4.012, "c": 51.682}, "sites": [["Pt", "6c", 0, 0, 0.0514], ["Pt", "6c", 0, 0, 0.1526], ["Te", "6c", 0, 0, 0.255], ["Te", "6c", 0, 0, 0.3585], ["Te", "6c", 0, 0, 0.4626]], "relaxed_in": "r²SCAN+rVV10", "starting_structure": "a calculated one from the Materials Project"}, "ground_state": {"method": "r²SCAN+rVV10", "program": "dft", "energy_above_hull_meV_per_atom": 0, "magnetic_order": "none"}, "notes_on_the_results": {"notes": ["If it's really a metal, free electrons largely hide the infrared lines.", "A separate calculation of its harmonic spectrum, by frozen waves, found no imaginary mode at its own wavevectors.", "The remaining notes are on the crystal's structure and ground state.", "The crystal's relaxation began in space group C2/m with 10 atoms in the primitive cell, and ended within 0.03 Å of the higher symmetry of space group R-3m."]}, "run_times": {"this_property": ["r²SCAN+rVV10 relaxation in a fixed cell, 9 runs (10 atoms, 384 k-points): from 14 s (3 steps) to 2.2 min (4 steps) on 16 vCPUs, summing to 6.1 min.", "r²SCAN+rVV10 finite-difference Γ-point phonons with their ground state, 3 runs (10 atoms, 384 k-points): 6.7 to 18 min each on 16 vCPUs, summing to 38 min.", "Together these used 12 vCPU-hours."]}}